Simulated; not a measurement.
{"material": "amorphous SiO₂/largely crystalline HfO₂ with an oxide layer of 50% In and 50% Ti", "family": "dipole layers between amorphous silica and largely crystalline hafnia", "design": {"dopant": "In", "codopant": "Ti", "share": 50}, "added_cations_1e14_per_cm2": {"In": 3.63, "Ti": 3.63}, "method": "Learned potentials made this structure. NEP89 quenched the two films, and PET-MAD relaxed them, and then, with every mass set to 25 u, melted the middle of the stack at 5000 K, held it at 3200 K for 4.5 ps, cooled it to 1400 K in 9 ps and then to 100 K, and relaxed it. r²SCAN at 500 eV (PAW, Γ point, dipole correction) then relaxed it for up to 12 steps, towards 0.12 eV/Å. Atoms tagged 0 stayed where the potentials put them, and those tagged 2 moved as one body. The undoped stacks' and crystalline oxides' values were calculated beforehand in the DFT code, with the same PAW files. A threshold shift is the vacuum step of a blank, which is the same stack with a layer of HfO₂, less this stack's.", "check_against_measurements": "This method missed its check: for six elements, differences between mean shifts were 0.32 V off, where 0.25 was allowed and predicting no change gives 0.44. That supports a large change's direction, and not its size. The other quantities are unchecked. No measured shift was compared for In. Measured with Ti alone, in other stacks: about +0.25 V for 1 nm of its oxide (Maeng et al., Applied Physics Letters 96, 082905, 2010).", "limits": "There is no silicon channel, gate metal or fixed charge, and the layer was put at the interface by hand. The potentials have no explicit long-range electrostatics. PET-MAD's energies favour large dipoles more than r²SCAN's do, so it probably exaggerates differences between layers. The slab's free faces can set its gap. The melt's height is fixed by an assumed volume for each oxide, which the added thickness mostly repeats.", "note": "This is one small glass. Its step scatters from glass to glass by 0.6 to 1.2 V, depending on the layer, so only the mean of many is a prediction. A state's shares are as the DFT code divides it among the atoms, and another division would give other shares.", "zero_of_the_shifts": "The blank only adds HfO₂ to HfO₂, which should shift nothing, yet its vacuum step lies 0.26 ± 0.05 V from that of the stack with no layer, for an unknown cause. So the zero of these shifts is unsure by about that much, and those from the blank were mostly more negative than the measured ones. This layer's mean shift is negative from the blank and positive from the stack with no layer, so the calculation doesn't show which way it moves a threshold.", "threshold_shift_of_all_cells_V": {"mean": -0.048, "standard_error": 0.059, "cells": 126, "mean_from_the_stack_with_no_layer": 0.223}, "r2SCAN": {"vacuum_step_hafnia_less_silica_eV": -0.76, "slab_gap_eV": 3.454, "highest_filled_state_shares": {"Si": 0.0, "O": 0.95, "Hf": 0.03, "In": 0.01, "Ti": 0.0}, "lowest_empty_state_shares": {"Si": 0.02, "O": 0.45, "Hf": 0.05, "In": 0.28, "Ti": 0.2}, "threshold_shift_V": -1.018, "largest_force_left_eV_per_angstrom": 0.077, "dopants": {"In": {"effective_coordination_number": 4.32, "oxygen_bond_angstrom": 2.09, "share_of_its_oxygens_on_Si": 0.29, "share_of_its_oxygens_on_Hf": 0.59}, "Ti": {"effective_coordination_number": 4.04, "oxygen_bond_angstrom": 1.837, "share_of_its_oxygens_on_Si": 0.47, "share_of_its_oxygens_on_Hf": 0.47}}, "Si_O_Si_bridges": 40, "oxygens_on_one_Si": 15, "O_O_bonds": 0}, "structure_from_the_learned_potentials": {"cell_angstrom": [10.5, 10.5, 29.0], "elements": "Si O O Si O O O O O O O O O O Si O O O O Si O Si O Si O O O Si O O Si O Si Si O O O O O Si O O Si Si Si Si Si O O O O O O Si Si O O O Si Si Si Si O O O O O O Si Si O O O O O Hf O O Hf Hf O O O Hf Hf O Hf O Hf O O Hf O O O O O O O O O O Hf Hf O Hf O Hf Hf Hf O O Hf O O O O O O O O Hf O O O O O O Hf O O Hf O Hf Hf O Hf O Hf Hf Hf O O O In Ti O O O In O In O O Ti O Ti O Ti O O O O In O O", "tags": "0110000011001011011111110101001001100110111010111110011011000011000001101222211212122212221112222212212111211111211122111211212112221111222121221111111111111111111111", "positions_angstrom": [[5.218, 5.362, 7.966], [0.868, 8.405, 10.024], [8.416, 3.005, 10.217], [4.324, 3.213, 6.077], [1.137, 1.319, 5.893], [6.629, 0.207, 6.095], [0.399, 10.289, 8.047], [4.559, 6.758, 7.407], [3.049, 3.931, 10.054], [9.893, 4.414, 11.977], [2.836, 3.386, 5.435], [2.194, 7.564, 6.623], [8.924, 9.078, 9.555], [7.838, 1.337, 8.213], [1.86, 3.949, 8.998], [9.357, 5.998, 10.01], [4.456, 1.588, 6.206], [7.452, 8.756, 11.835], [3.191, 6.272, 11.263], [9.521, 0.925, 20.129], [5.172, 5.43, 9.553], [4.394, 9.83, 9.392], [3.783, 0.456, 10.385], [4.844, 1.264, 11.376], [0.028, 6.51, 5.474], [8.058, 0.597, 10.817], [10.154, 7.907, 7.628], [9.277, 5.884, 11.676], [5.563, 3.87, 5.201], [4.366, 4.037, 7.5], [9.841, 3.138, 10.996], [4.326, 9.26, 6.254], [7.028, 4.199, 5.903], [10.275, 5.315, 8.914], [9.986, 9.568, 11.884], [3.38, 8.829, 8.619], [7.637, 2.713, 6.111], [3.636, 3.839, 15.869], [4.03, 2.221, 12.348], [1.472, 2.885, 6.171], [1.939, 8.524, 12.464], [5.601, 0.1, 12.239], [5.844, 9.048, 11.819], [0.607, 7.782, 6.305], [0.57, 8.377, 11.652], [0.201, 0.11, 6.426], [8.587, 9.615, 11.063], [5.039, 4.598, 11.929], [0.338, 1.837, 19.968], [4.958, 8.053, 12.72], [7.312, 2.129, 16.224], [1.792, 2.91, 7.763], [9.182, 0.542, 6.114], [4.094, 5.059, 10.721], [7.492, 1.707, 9.804], [9.522, 5.233, 7.524], [5.959, 1.961, 10.322], [0.255, 3.739, 9.641], [10.381, 8.952, 8.86], [7.81, 1.194, 6.611], [5.103, 0.162, 6.647], [3.623, 8.076, 7.193], [1.385, 5.488, 8.613], [3.288, 9.183, 16.027], [5.194, 0.178, 8.255], [0.514, 9.245, 5.59], [6.644, 5.122, 7.198], [0.252, 3.848, 5.698], [9.777, 5.136, 5.937], [7.761, 3.196, 15.061], [6.784, 3.26, 13.742], [8.309, 4.967, 5.215], [3.739, 2.096, 19.883], [5.492, 8.502, 21.974], [5.493, 5.783, 21.79], [1.995, 7.038, 23.372], [1.994, 5.784, 21.79], [1.981, 7.146, 18.051], [9.128, 5.81, 19.583], [5.49, 1.782, 23.363], [6.884, 9.748, 20.093], [3.74, 0.489, 23.728], [3.738, 9.987, 20.189], [7.241, 9.62, 22.26], [0.242, 4.375, 22.278], [1.989, 3.257, 21.981], [3.565, 8.423, 17.76], [7.239, 2.929, 23.797], [8.989, 1.782, 23.366], [8.992, 3.26, 21.985], [7.443, 7.002, 19.601], [1.808, 5.761, 19.636], [9.247, 0.076, 14.398], [7.241, 8.184, 23.794], [1.985, 0.534, 21.777], [8.996, 5.788, 21.796], [8.989, 0.535, 21.777], [1.994, 8.504, 21.974], [10.331, 9.948, 20.049], [0.24, 2.929, 23.799], [5.49, 0.531, 21.776], [3.781, 4.862, 20.048], [3.742, 4.372, 22.27], [2.11, 0.871, 19.62], [0.316, 9.513, 16.541], [5.681, 5.811, 19.681], [3.743, 8.186, 23.792], [0.213, 8.538, 18.475], [3.782, 3.285, 18.178], [8.968, 9.269, 15.767], [7.269, 4.472, 20.14], [0.271, 4.613, 20.15], [5.493, 7.036, 23.373], [1.98, 9.694, 18.472], [0.59, 5.281, 15.703], [5.664, 1.96, 18.178], [7.239, 0.488, 23.733], [3.745, 5.741, 23.745], [5.003, 7.541, 18.994], [8.876, 4.532, 17.992], [7.029, 9.762, 16.292], [3.743, 9.62, 22.256], [6.843, 7.014, 16.932], [8.796, 9.105, 17.979], [7.243, 5.741, 23.75], [10.306, 7.02, 12.141], [8.993, 8.507, 21.982], [0.286, 7.179, 20.04], [6.909, 8.589, 18.366], [5.492, 3.256, 21.978], [0.25, 5.741, 23.753], [1.989, 1.782, 23.365], [8.241, 1.463, 19.356], [5.344, 0.576, 19.725], [9.288, 5.748, 16.218], [4.753, 1.065, 15.41], [0.244, 9.622, 22.258], [0.237, 0.487, 23.733], [8.995, 7.039, 23.378], [2.479, 5.523, 16.064], [7.242, 4.374, 22.275], [2.27, 4.571, 17.997], [3.74, 2.93, 23.794], [0.247, 8.185, 23.792], [1.987, 0.219, 16.218], [5.986, 0.73, 16.562], [9.025, 7.411, 15.179], [0.009, 1.917, 11.716], [7.518, 4.675, 15.753], [7.469, 3.13, 18.326], [5.535, 4.631, 17.939], [10.356, 1.61, 13.761], [2.812, 6.281, 14.179], [5.647, 5.825, 14.406], [6.386, 4.945, 13.077], [4.15, 6.653, 16.617], [5.782, 5.806, 16.282], [5.226, 9.948, 17.983], [3.267, 7.286, 12.817], [9.308, 3.127, 14.691], [9.786, 6.772, 17.845], [5.414, 8.906, 10.242], [7.791, 5.865, 12.268], [3.634, 2.401, 14.316], [2.542, 1.684, 17.708], [1.754, 1.512, 14.608]]}, "structure_after_r2SCAN": {"cell_angstrom": [10.5, 10.5, 29.0], "elements": "Si O O Si O O O O O O O O O O Si O O O O Si O Si O Si O O O Si O O Si O Si Si O O O O O Si O O Si Si Si Si Si O O O O O O Si Si O O O Si Si Si Si O O O O O O Si Si O O O O O Hf O O Hf Hf O O O Hf Hf O Hf O Hf O O Hf O O O O O O O O O O Hf Hf O Hf O Hf Hf Hf O O Hf O O O O O O O O Hf O O O O O O Hf O O Hf O Hf Hf O Hf O Hf Hf Hf O O O In Ti O O O In O In O O Ti O Ti O Ti O O O O In O O", "tags": "0110000011001011011111110101001001100110111010111110011011000011000001101222211212122212221112222212212111211111211122111211212112221111222121221111111111111111111111", "positions_angstrom": [[5.218, 5.362, 7.966], [0.902, 8.408, 9.99], [8.464, 3.023, 10.195], [4.324, 3.213, 6.077], [1.137, 1.319, 5.893], [6.629, 0.207, 6.095], [0.399, 10.289, 8.047], [4.559, 6.758, 7.407], [3.065, 3.952, 10.042], [9.944, 4.458, 11.92], [2.836, 3.386, 5.435], [2.194, 7.564, 6.623], [8.928, 9.084, 9.544], [7.838, 1.337, 8.213], [1.889, 3.971, 8.974], [9.448, 6.084, 9.956], [4.456, 1.588, 6.206], [7.515, 8.789, 11.832], [3.229, 6.299, 11.24], [9.964, 0.831, 19.924], [5.192, 5.432, 9.549], [4.413, 9.816, 9.386], [3.807, 0.44, 10.377], [4.889, 1.265, 11.322], [0.028, 6.51, 5.474], [8.116, 0.626, 10.812], [10.154, 7.907, 7.628], [9.354, 5.934, 11.609], [5.563, 3.87, 5.201], [4.366, 4.037, 7.5], [9.899, 3.168, 10.958], [4.326, 9.26, 6.254], [7.028, 4.199, 5.903], [10.33, 5.353, 8.874], [10.059, 9.602, 11.826], [3.38, 8.829, 8.619], [7.637, 2.713, 6.111], [4.028, 3.832, 15.792], [4.093, 2.241, 12.279], [1.472, 2.885, 6.171], [2.002, 8.57, 12.448], [5.66, 0.119, 12.192], [5.909, 9.064, 11.793], [0.607, 7.782, 6.305], [0.642, 8.405, 11.622], [0.201, 0.11, 6.426], [8.639, 9.643, 11.051], [5.066, 4.585, 11.913], [0.785, 1.739, 19.783], [5.045, 8.067, 12.701], [7.651, 2.055, 16.0], [1.792, 2.91, 7.763], [9.182, 0.542, 6.114], [4.117, 5.068, 10.722], [7.537, 1.724, 9.795], [9.522, 5.233, 7.524], [5.996, 1.968, 10.274], [0.286, 3.796, 9.603], [10.381, 8.952, 8.86], [7.81, 1.194, 6.611], [5.103, 0.162, 6.647], [3.623, 8.076, 7.193], [1.435, 5.503, 8.54], [3.73, 9.085, 15.832], [5.194, 0.178, 8.255], [0.514, 9.245, 5.59], [6.644, 5.122, 7.198], [0.252, 3.848, 5.698], [9.777, 5.136, 5.937], [8.046, 3.142, 14.841], [7.022, 3.214, 13.557], [8.309, 4.967, 5.215], [4.159, 1.987, 19.7], [5.944, 8.418, 21.768], [5.945, 5.699, 21.584], [2.447, 6.953, 23.166], [2.446, 5.7, 21.584], [2.388, 6.996, 17.77], [9.547, 5.696, 19.365], [5.942, 1.698, 23.157], [7.331, 9.673, 19.886], [4.192, 0.405, 23.522], [4.174, 9.875, 19.977], [7.693, 9.536, 22.054], [0.694, 4.291, 22.071], [2.441, 3.173, 21.775], [4.0, 8.343, 17.571], [7.69, 2.845, 23.591], [9.441, 1.698, 23.16], [9.443, 3.176, 21.779], [7.882, 6.914, 19.411], [2.23, 5.668, 19.458], [9.628, 0.038, 14.318], [7.693, 8.1, 23.588], [2.437, 0.449, 21.57], [9.448, 5.704, 21.59], [9.44, 0.451, 21.571], [2.446, 8.42, 21.767], [10.76, 9.852, 19.833], [0.691, 2.844, 23.593], [5.942, 0.447, 21.57], [4.228, 4.766, 19.851], [4.193, 4.288, 22.064], [2.54, 0.755, 19.416], [0.762, 9.296, 16.298], [6.118, 5.725, 19.489], [4.195, 8.101, 23.586], [0.621, 8.427, 18.249], [4.195, 3.191, 18.005], [9.361, 9.128, 15.579], [7.715, 4.378, 19.932], [0.704, 4.523, 19.949], [5.944, 6.952, 23.166], [2.396, 9.558, 18.278], [0.96, 5.115, 15.557], [6.082, 1.855, 17.986], [7.69, 0.403, 23.527], [4.197, 5.656, 23.539], [5.427, 7.454, 18.831], [9.276, 4.416, 17.776], [7.418, 9.666, 16.076], [4.194, 9.536, 22.05], [7.267, 6.917, 16.775], [9.217, 9.022, 17.759], [7.695, 5.657, 23.544], [10.389, 7.046, 12.109], [9.445, 8.422, 21.776], [0.73, 7.084, 19.815], [7.338, 8.501, 18.188], [5.944, 3.172, 21.772], [0.702, 5.657, 23.547], [2.44, 1.698, 23.158], [8.692, 1.374, 19.14], [5.766, 0.48, 19.525], [9.655, 5.618, 16.01], [5.08, 1.012, 15.255], [0.695, 9.538, 22.052], [0.689, 0.403, 23.527], [9.447, 6.955, 23.172], [2.793, 5.506, 16.045], [7.693, 4.29, 22.069], [2.636, 4.428, 17.88], [4.191, 2.846, 23.588], [0.698, 8.101, 23.586], [2.382, 0.089, 16.019], [6.365, 0.628, 16.348], [9.413, 7.274, 14.957], [0.147, 1.958, 11.605], [7.833, 4.61, 15.551], [7.874, 3.017, 18.115], [5.959, 4.526, 17.766], [10.696, 1.576, 13.642], [3.035, 6.317, 14.157], [5.9, 5.792, 14.278], [6.532, 4.901, 12.932], [4.561, 6.573, 16.497], [6.161, 5.734, 16.138], [5.646, 9.85, 17.785], [3.352, 7.33, 12.785], [9.593, 3.113, 14.469], [10.178, 6.661, 17.632], [5.459, 8.906, 10.22], [7.842, 5.925, 12.112], [3.936, 2.418, 14.269], [2.98, 1.558, 17.52], [2.074, 1.479, 14.516]]}, "run_times": ["melt and quench of 2 cells with the learned potential PET-MAD, 64 runs (166 atoms): 2,006 to 6,057 s each on 4 vCPUs (AMD EPYC, Intel Xeon).", "r²SCAN relaxation, 127 runs (166 atoms): 87 to 971 s each on 16 vCPUs (AMD EPYC, Intel Xeon).", "HSE06 single point, 4 runs (166 atoms): 554 to 1,938 s each on 16 vCPUs (AMD EPYC, Intel Xeon)."]}